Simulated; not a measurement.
{"title": "A matched pair for the selective deposition of Mo: Mo(MeCp)(CO)₂(NO), with AcOH as the inhibitor, on TiN(100) and on SiO₂", "precursor": "Mo(MeCp)(CO)₂(NO) [dicarbonyl(methylcyclopentadienyl)(nitrosyl)molybdenum]", "inhibitor": "AcOH [acetic acid]", "co-reactant": "H₂ [hydrogen]", "series": ["Selective deposition: each precursor, after AcOH [acetic acid], on two surfaces. The first is bare TiN(100), and the second is amorphous SiO₂ with 4.1 OH per nm²", "Selective deposition: Mo(MeCp)(CO)₂(NO) [dicarbonyl(methylcyclopentadienyl)(nitrosyl)molybdenum], after each inhibitor, on two surfaces. The first is bare TiN(100), and the second is amorphous SiO₂ with 4.1 OH per nm²"], "method": "Plane-wave PAW DFT, on periodic slabs. Learned potentials quenched any glass and proposed the poses and paths, and r²SCAN+rVV10 refined the lowest, so it gives the structures, bond lengths and charges. The other functionals' energies are single points on those structures, with hybrids only where the slab has a gap. A lower pose or path may exist, and only a few sorts of first reaction were searched. On a layer those were up to three sorts at what is left of the surface, and one attack on the inhibitor.", "known_errors": "Such calculations failed our test of whether they predict a measured selectivity. A kinetic rule, which we fixed beforehand, turned their energies into a call of growth on one surface, on the other, or with no selectivity. It was right for 22 of 50 published cases (44%), where always saying “no selectivity” is right for 25. Of the 25 selective cases it got 6 and had 3 backwards, and it called 9 of the other 25 selective. Where all the functionals agreed it was right for 19 of 38. On 24 further cases it got 11, as does that same guess. This tests the slabs, the energies and that rule together, and says nothing of any one energy's accuracy. The simpler comparisons of rates that are given here weren't tested themselves, and neither they nor the methods' agreement should be read as a forecast of whether or where a film grows. Each surface is one small, ideal patch, which is taken to stay as it is. A rate is that of the most reactive site that was found, however scarce, so a face with few such sites can seem as reactive as one with many. Steps, grain boundaries, dirt, later reactions, the precursor's decomposition in the gas and the growth of nuclei are left out, so a ratio of first steps' rates isn't a film's selectivity. This method's transition states missed our check against measurements: r²SCAN+rVV10 put 18 of 19, mostly of small molecules on silicon and metals, lower against the gas than experiments do, and was off by 0.38 eV on average (76% of their mean size, or 3.7 decades in a rate at 250 °C), and rev-vdW-DF2 by 0.30 eV (59%). A second check judged r²SCAN+rVV10's mean errors by pass marks that we fixed beforehand. Its measurements are mostly of small molecules, and its desorptions mostly of weakly bound ones, near 200 K. The 55 free-energy barriers to desorption from metals were 22% off, mostly too high, which passes, but is no better than guessing one value for all (rev-vdW-DF2 was 30% off, mostly too low, and misses). Without Au and Ag r²SCAN+rVV10's error is 32%, which would miss. The 31 on bare oxides and graphite were 18% off, which passes (rev-vdW-DF2 was 29% off, and misses). The 20 prefactors of desorption were 1.5 decades off, mostly too high, which only just passes, but is no better than guessing one value for all. The 16 free-energy barriers to a first reaction on metals were 26% off, mostly too low, which misses (rev-vdW-DF2 was 26% off, mostly too low, and misses). The 14 free-energy barriers to a layer's decomposition on metals were 51% off, mostly too high, which misses, and is no better than guessing one value for all (rev-vdW-DF2 was 50% off, and misses). The worst was four times too high, in a perfect layer that left its fragments no free site, and 3 more layers gave no value. The 10 chances that a precursor reacts at a collision were 4.2 decades off, too high in 8, which misses, and is no better than guessing one value for all (rev-vdW-DF2 was 4.0 decades off, too high in 8, and misses). About half of those references are our estimates from the dose that saturates a face, whereas the calculation is for its best site. The 12 chances that H₂ or CH₄ reacts at a collision with a metal were 1.6 decades off, too high in 12, which passes (rev-vdW-DF2 was 1.0 decades off, too high in 10, and passes). The 43 full layers' densities were 27% off, which misses. On metals the outcome was right for 42 of 43 molecules that react on heating, and 18 of 27 that leave whole, which misses. Another 5 of its slowest cases hadn't ended. No rate was checked for a precursor of Mo, Ru or Hf, on a native oxide, or for any precursor on a layer. The SiO₂ slab isn't in its lowest form. The values here count from the slab as it was prepared, unless they say otherwise.", "definitions": "Energies are electronic ones, in eV, with no zero-point term. A binding energy, a top and a reaction energy count from the surface and the molecule apart, and are negative where they lie lower. A reaction's top is its highest saddle, or what stands in for one, and its products may lie higher still. Its barrier is that top above the whole molecule's bound state, as it's given. No barrier was searched between that state and the gas or a path's start, so the desorption barrier is taken as the binding's size. A reaction's values are those of the site where its path was followed, and its product may lie lower at another. A table of the fastest reaction's rates takes each method's own fastest at each temperature. But on a layer each reaction's way in from the gas was followed too, and gives the top where it's the harder step. A layer's loss counts from the intact layer, with any co-reactant apart. It's that of one of the better-held molecules, so a weaker one may go sooner, and the last ones later. A method that has no value for it is given r²SCAN+rVV10's in the fates. Those and the uptakes are a freshly dosed layer's, before any co-reactant. A star marks what is bound to the surface, and ·H a molecule or ligand that has taken up a hydrogen.", "rates": {"about": "Rates are by transition-state theory, from each named method's energies on r²SCAN+rVV10's structures, with a value for each temperature. The spread is the range of the methods' logarithms. rev-vdW-DF2 and optB88-vdW are close kin, so their agreement shows little. Gases are ideal, with their translation, rigid rotation, symmetry number and spin. Calculated vibrations are r²SCAN+rVV10's harmonic ones, of the whole molecule and of the surface's light atoms that it engages. A small imaginary one counts as real, and any under 50 cm⁻¹ is raised to that. Estimated vibrations come from a rule of ours, which turns a gas's rigid motions into soft vibrations and is fitted to calculated ones, so their prefactors are only typical ones. On 919 calculated states, most of them outside that fit, it misses the free energy's thermal part by 12% on average (about 13-fold in a rate at 280 °C), and by far more with bulky ligands, so it's shifted to match a like calculated state where there is one. For a bulky precursor that is bonded or reacting on an insulator's layer, that shift instead comes from fits of ours to how tightly its structure is held, made on about 4,000 calculated states. With each face left out in turn, they miss those states' thermal part by 5% on average (about threefold in a rate at 250 °C). They're less sure in the most crowded states, and at a top that is no saddle. On a conductor's layer the same fits are used, and are less sure, since they were made on insulators. They're corrected there by half of their mean miss on the clean face, for that precursor or else for others. Every site is taken to cover 0.2 nm², to match the calculated one, to ignore its neighbours and to trap each molecule that strikes it while it's empty. Desorption follows from that by detailed balance. “At once” marks a constant over kT/h, about 10¹³ s⁻¹, where this theory fails and no spread is given. A reaction's rate is how fast an unreacted site is converted for good, if that were its only reaction. A product can fall back until its by-product leaves, or until a further step uses it up, which is assumed to take a second. Only the time that a site spends unreacted is counted, so a rate can exceed that step's. A layer's group that leaves as a molecule counts as lost only once it's in the gas. An H atom that splits off an arriving molecule on a metal is assumed not to return. The rate includes the wait for a molecule, so it can't exceed the collisions, and methods that all reach that limit may still differ on the barrier. Tunnelling, other conformers and a weakly bound molecule's free gliding are left out, so the spread isn't the whole error. These are single steps on an ideal face, and not rates of growth.", "celsius": [150, 250, 350], "pressures_Pa": {"precursor": 10, "inhibitor": 100, "co-reactant": 100}}, "surfaces": {"TiN(100)": {"is": "bare TiN(100)", "work_function_eV": {"r²SCAN+rVV10": 2.79}}, "SiO₂": {"is": "amorphous SiO₂ with 4.1 OH per nm²", "note": "This is one patch of 1.5 nm² of one glass, whose sites differ from each other and from other patches'. It has strained small rings, and hollows about 5 Å deep.", "slab's_band_edges_from_the_vacuum_eV": {"r²SCAN+rVV10": {"highest_filled": -8.15, "lowest_empty": -1.93}, "HSE06-D3(BJ)": {"highest_filled": -9.09, "lowest_empty": -1.75}}}}, "precursor_on_the_clean_surfaces": {"TiN(100)": {"whole_molecule": {"held_by": "1 bond between its N and the face's Ti and 3 bonds between its O and the face's Ti", "shortest_distances_Å": {"its N to the face's Ti": 1.99, "its O to the face's Ti": 2.03}, "its_most_stretched_bond": "N–O, by 11%", "bader_charge_of_the_bound_molecule_e": -1.47, "binding_energy_eV": {"r²SCAN+rVV10": -2.95, "rev-vdW-DF2": -2.28, "optB88-vdW": -2.58, "spread": "0.67 eV (23%)"}, "vibrations": "calculated", "desorption": {"log10_prefactor_per_second_at_250_C": 20.6, "log10_rate_constant_per_second": {"r²SCAN+rVV10": [-14.1, -7.4, -2.9], "rev-vdW-DF2": [-6.1, -0.9, 2.5], "optB88-vdW": [-9.7, -3.9, 0.1], "spread": [8.0, 6.5, 5.4]}}}, "fastest_reaction_by_r²SCAN+rVV10_at_250_C": {"equation": "Mo(MeCp)(CO)₂(NO) → O* + C₈H₇MoNO₂*", "doubts": ["Some of these results are doubtful; see the notes after them."], "sort": "scission of its N–O bond", "lengths_at_its_top_Å": {"N–O, parting": 1.73}, "bader_charge_of_the_gas's_atoms_at_its_end_e": -2.4, "reaction_energy_eV": {"r²SCAN+rVV10": -4.46, "rev-vdW-DF2": -3.53, "optB88-vdW": -3.98, "spread": "0.93 eV (21%)"}, "vibrations": "calculated", "log10_prefactor_per_second_at_250_C": 13.2, "notes_on_the_results": {"doubts": ["Its reaction energy is that of a lower form of the product, to which no way was calculated."]}}, "other_reactions": [{"equation": "Mo(MeCp)(CO)₂(NO) → Mo(MeCp)(CO)(NO)* + CO*", "no_result": "DFT followed it, but its top, its product or its rate was unsound, so its values are left out. As calculated it wasn't clearly faster than those that are given, though it might be."}, {"equation": "Mo(MeCp)(CO)₂(NO) → Mo(MeCp)(CO)₂* + NO*", "doubts": ["Some of these results are doubtful; see the notes after them."], "r²SCAN+rVV10": {"reaction_energy_eV": -2.35}, "notes_on_the_results": {"doubts": ["At 250 °C its product mostly falls back.", "Its reaction energy is that of a lower form of the product, to which no way was calculated."]}}]}, "SiO₂": {"cell": "1.45 nm², 101 atoms before the gas, 1×1 k-points and 540 eV", "doubts": ["Some of these results are doubtful; see the notes after them."], "whole_molecule": {"held_by": "2 hydrogen bonds between its O and the face's H", "shortest_distances_Å": {"its O to the face's H": 1.76}, "its_most_stretched_bond": "N–O, by 3%", "bader_charge_of_the_bound_molecule_e": 0.03, "binding_energy_eV": {"r²SCAN+rVV10": -1.17, "rev-vdW-DF2": -1.04, "optB88-vdW": -1.4, "HSE06-D3(BJ)": -1.32, "ωB97M-V": -1.34, "spread": "0.36 eV (31%)"}, "vibrations": "calculated", "desorption": {"log10_prefactor_per_second_at_250_C": 19.3, "log10_rate_constant_per_second": {"r²SCAN+rVV10": [6.5, 9.0, 10.6], "rev-vdW-DF2": [8.1, 10.2, 11.7], "optB88-vdW": [3.7, 6.7, 8.7], "HSE06-D3(BJ)": [4.7, 7.5, 9.4], "ωB97M-V": [4.5, 7.3, 9.2], "spread": [4.4, 3.5, 3.0]}}}, "fastest_reaction_by_r²SCAN+rVV10_at_250_C": {"equation": "O–H* + Mo(MeCp)(CO)₂(NO) → O–Mo(CO)₂(NO)* + MeCpH", "sort": "exchange of its MeCp with the face's O–H", "lengths_at_its_top_Å": {"O–H, parting": 0.98, "H–C, forming": 1.93, "Mo–O, forming": 2.52}, "reaction_energy_with_the_by_product_in_the_gas_eV": {"r²SCAN+rVV10": 0.56, "rev-vdW-DF2": 0.67, "optB88-vdW": 0.36, "HSE06-D3(BJ)": 0.55, "ωB97M-V": 0.63, "spread": "0.31 eV (55%)"}, "desorption_barrier_of_the_by_product_eV": {"r²SCAN+rVV10": 1.0, "rev-vdW-DF2": 0.9, "optB88-vdW": 1.02, "HSE06-D3(BJ)": 0.94, "ωB97M-V": 1.04, "spread": "0.14 eV (14%)"}, "vibrations": "calculated", "log10_prefactor_per_second_at_250_C": 14.2}, "other_reactions": [{"equation": "Mo(MeCp)(CO)₂(NO) → Mo(MeCp)(CO)(NO)* + CO", "doubts": ["Some of these results are doubtful; see the notes after them."], "r²SCAN+rVV10": {"reaction_energy_with_the_by_product_in_the_gas_eV": 0.7}, "notes_on_the_results": {"doubts": ["Another proposed path, which might be lower, came to nothing in DFT."]}}], "notes_on_the_results": {"doubts": ["D3's coefficients for Mo switch near these structures, by a step of about 0.09 eV for each such atom, so HSE06-D3(BJ)'s values are less sure."]}}}, "inhibitor_on_the_clean_surfaces": {"TiN(100)": {"doubts": ["Some of these results are doubtful; see the notes after them."], "whole_molecule": {"held_by": "1 bond between its O and the face's Ti and 1 hydrogen bond between its H and the face's N", "shortest_distances_Å": {"its O to the face's Ti": 2.17, "its H to the face's N": 1.56}, "its_most_stretched_bond": "O–H, by 9%", "bader_charge_of_the_bound_molecule_e": -0.11, "binding_energy_eV": {"r²SCAN+rVV10": -1.21, "rev-vdW-DF2": -1.04, "optB88-vdW": -1.12, "spread": "0.17 eV (14%)"}, "vibrations": "calculated", "desorption": {"log10_prefactor_per_second_at_250_C": 17.2, "log10_rate_constant_per_second": {"r²SCAN+rVV10": [3.3, 5.9, 7.7], "rev-vdW-DF2": [5.2, 7.5, 9.1], "optB88-vdW": [4.4, 6.8, 8.5], "spread": [1.9, 1.6, 1.4]}}}, "fastest_reaction_by_r²SCAN+rVV10_at_250_C": {"equation": "AcOH → OAc* + H*, by O–H scission, with the H going to the face's N", "sort": "scission of its O–H bond at the face's N", "lengths_at_its_top_Å": {"O–H, parting": 1.17, "H–N, forming": 1.35}, "bader_charge_of_the_gas's_atoms_at_its_end_e": -0.4, "reaction_energy_eV": {"r²SCAN+rVV10": -1.87, "rev-vdW-DF2": -1.57, "optB88-vdW": -1.7, "spread": "0.30 eV (16%)"}, "vibrations": "calculated"}, "notes_on_the_results": {"doubts": ["The program warned of the electronic state or energy of the bound molecule (density in vacuum)."]}}, "SiO₂": {"cell": "1.45 nm², 101 atoms before the gas, 1×1 k-points and 540 eV", "whole_molecule": {"held_by": "2 hydrogen bonds between its O and the face's H and 1 hydrogen bond between its H and the face's O", "shortest_distances_Å": {"its O to the face's H": 1.74, "its H to the face's O": 1.82}, "bader_charge_of_the_bound_molecule_e": 0.03, "binding_energy_eV": {"r²SCAN+rVV10": -1.1, "rev-vdW-DF2": -1.05, "optB88-vdW": -1.18, "HSE06-D3(BJ)": -1.12, "ωB97M-V": -1.06, "spread": "0.13 eV (12%)"}, "vibrations": "calculated", "desorption": {"log10_prefactor_per_second_at_250_C": 17.8, "log10_rate_constant_per_second": {"r²SCAN+rVV10": [5.9, 8.2, 9.7], "rev-vdW-DF2": [6.5, 8.7, 10.1], "optB88-vdW": [4.9, 7.4, 9.0], "HSE06-D3(BJ)": [5.7, 8.0, 9.6], "ωB97M-V": [6.4, 8.6, 10.0], "spread": [1.6, 1.3, 1.1]}}}, "fastest_reaction_by_r²SCAN+rVV10_at_250_C": {"equation": "OH* + AcOH → OAc* + H₂O", "sort": "condensation of its O–H with the face's O–H group", "lengths_at_its_top_Å": {"O–H, parting": 1.17, "Si–O, parting": 1.78, "H–O, forming": 1.22, "Si–O, forming": 1.84}, "reaction_energy_with_the_by_product_in_the_gas_eV": {"r²SCAN+rVV10": 0.02, "rev-vdW-DF2": 0.08, "optB88-vdW": -0.01, "HSE06-D3(BJ)": 0.03, "ωB97M-V": -0.02, "spread": "0.10 eV"}, "the_same_with_the_product_settled_to_a_lower_form_which_the_rates_do_not_use_eV": {"r²SCAN+rVV10": -0.14, "rev-vdW-DF2": -0.14, "optB88-vdW": -0.2, "HSE06-D3(BJ)": -0.17, "ωB97M-V": -0.16, "spread": "0.06 eV (43%)"}, "desorption_barrier_of_the_by_product_eV": {"r²SCAN+rVV10": 0.55, "rev-vdW-DF2": 0.53, "optB88-vdW": 0.59, "HSE06-D3(BJ)": 0.54, "ωB97M-V": 0.48, "spread": "0.11 eV (20%)"}, "vibrations": "calculated", "log10_prefactor_per_second_at_250_C": 12.2}, "other_reactions": [{"equation": "AcOH → OAc* + H*, by O–H scission, opening one of the face's Si–O bonds", "doubts": ["Its top is the highest structure on the lowest way through all that DFT's search calculated, and may be no true saddle.", "Some of these results are doubtful; see the notes after them."], "r²SCAN+rVV10": {"reaction_energy_eV": -0.92}, "notes_on_the_results": {"doubts": ["At 250 °C its product mostly falls back.", "Its top has no imaginary vibration among the atoms that were moved, so it's very flat, or needs more of the face to move."]}}]}}, "inhibitor_layers": {"TiN(100)": {"form": "a layer of C₂H₃O₂ from AcOH, held by O–Ti bonds (AcOH → C₂H₃O₂* + ½ H₂)", "molecules_in_the_cell": 10, "molecules_per_nm2": 5.6, "height_Å": 4.5, "bonds_to_the_face": {"O–Ti": {"for_each_molecule": 2.0, "mean_Å": 2.05}}, "share_of_the_face_hidden_from_above": 0.87, "widest_opening_from_above_Å": 1.7, "widest_opening_with_one_missing_Å": 4.1, "energy_of_adding_the_first_eV": {"r²SCAN+rVV10": -2.52, "rev-vdW-DF2": -2.22, "optB88-vdW": -2.38, "spread": "0.30 eV (12%)"}, "loss_by_heat": {"equation": "C₂H₃O₂* → C₂H₃O* + O*", "doubts": ["An acid's layer on a metal may also decompose by C–H scission, which wasn't searched, and so may go far sooner than this.", "Some of these results are doubtful; see the notes after them."], "reaction_energy_eV": {"r²SCAN+rVV10": 1.97, "rev-vdW-DF2": 2.08, "optB88-vdW": 1.93, "spread": "0.15 eV (8%)"}, "vibrations": "calculated and estimated", "log10_rate_of_crossing_its_top_per_molecule_per_second": {"r²SCAN+rVV10": [-13.0, -7.9, -4.5], "rev-vdW-DF2": [-13.8, -8.6, -5.1], "optB88-vdW": [-12.5, -7.6, -4.2], "spread": [1.3, 1.0, 0.9]}, "notes_on_the_results": {"doubts": ["By r²SCAN+rVV10 at 250 °C its product mostly falls back, so its rate of crossing is an upper limit on its decomposing by this path.", "In C₂H₃O₂* → C₂H₃O* + O* nothing was followed to the gas. Its products lie where the path ended, which may be far above their lowest places. So the molecule may decompose nearly as fast as it crosses that top."]}}, "loss_by_H₂": {"equation": "C₂H₃O₂* + H₂ → AcOH + H*", "doubts": ["Some of these results are doubtful; see the notes after them."], "note": "In r²SCAN+rVV10 its top is crossed far faster than this, and the rate is set by the escape of what leaves.", "reaction_energy_with_the_by_product_adsorbed_eV": {"r²SCAN+rVV10": 1.04, "rev-vdW-DF2": 1.06, "optB88-vdW": 1.09, "spread": "0.05 eV (5%)"}, "reaction_energy_with_the_by_product_in_the_gas_eV": {"r²SCAN+rVV10": 2.88, "rev-vdW-DF2": 2.73, "optB88-vdW": 2.93, "spread": "0.20 eV (7%)"}, "vibrations": "calculated", "log10_rate_per_molecule_per_second": {"r²SCAN+rVV10": [-26.1, -19.5, -15.0], "rev-vdW-DF2": [-24.4, -18.1, -13.8], "optB88-vdW": [-26.7, -20.0, -15.4], "spread": [2.3, 1.9, 1.6]}, "notes_on_the_results": {"doubts": ["Another proposed path, which might be lower, came to nothing in DFT.", "Its saddle is very loose, or another motion's."]}}}, "SiO₂": {"form": "a layer of C₂H₃O₂ from AcOH, held by O–Si bonds, in place of some of the face's OH (AcOH + OH* → C₂H₃O₂* + H₂O)", "molecules_in_the_cell": 5, "molecules_per_nm2": 3.4, "height_Å": 2.2, "bonds_to_the_face": {"O–Si": {"for_each_molecule": 1.0, "mean_Å": 1.65}}, "hydrogen_bonds": {"the face's O–H to its O": {"for_each_molecule": 0.2, "mean_Å": 1.73}}, "share_of_the_face_hidden_from_above": 0.6, "widest_opening_from_above_Å": 4.5, "widest_opening_with_one_missing_Å": 7.0, "face's_protons_left_in_the_cell": {"O–H": 1}, "energy_of_adding_the_first_eV": {"r²SCAN+rVV10": -0.14, "rev-vdW-DF2": -0.14, "optB88-vdW": -0.2, "HSE06-D3(BJ)": -0.17, "ωB97M-V": -0.16, "spread": "0.06 eV (43%)"}, "loss_by_heat": {"equation": "C₂H₃O₂* + H* → AcOH", "doubts": ["Some of these results are doubtful; see the notes after them."], "reaction_energy_with_the_by_product_in_the_gas_eV": {"r²SCAN+rVV10": 1.58, "rev-vdW-DF2": 1.35, "optB88-vdW": 1.54, "HSE06-D3(BJ)": 1.57, "ωB97M-V": 1.6, "spread": "0.25 eV (16%)"}, "vibrations": "calculated", "log10_rate_per_molecule_per_second": {"r²SCAN+rVV10": [0.2, 3.3, 5.2], "rev-vdW-DF2": [2.6, 4.8, 6.3], "optB88-vdW": [0.8, 3.9, 5.8], "HSE06-D3(BJ)": [0.0, 2.8, 4.6], "ωB97M-V": [0.0, 3.3, 5.2], "spread": [2.6, 2.0, 1.7]}, "notes_on_the_results": {"doubts": ["The step C₂H₃O₂* + H* → AcOH uses up a cell's 1 remaining acidic H, so by itself it can take at most 1 of its 5 molecules, and only thins the layer.", "The layer is crowded, in that its weakest molecule gains 0.3 eV less than a lone one in r²SCAN+rVV10. Any one molecule's loss can relieve that, so a fast loss may only thin the layer."]}}, "loss_by_H₂": {"equation": "C₂H₃O₂* + H₂ → AcOH + H*", "doubts": ["Some of these results are doubtful; see the notes after them."], "reaction_energy_with_the_by_product_in_the_gas_eV": {"r²SCAN+rVV10": 1.15, "rev-vdW-DF2": 1.04, "optB88-vdW": 1.22, "HSE06-D3(BJ)": 1.04, "ωB97M-V": 1.14, "spread": "0.18 eV (16%)"}, "vibrations": "calculated", "log10_rate_per_molecule_per_second": {"r²SCAN+rVV10": [-16.6, -12.8, -10.3], "rev-vdW-DF2": [-16.5, -12.8, -10.2], "optB88-vdW": [-17.3, -13.4, -10.8], "HSE06-D3(BJ)": [-16.8, -13.0, -10.4], "ωB97M-V": [-18.7, -14.5, -11.7], "spread": [2.2, 1.7, 1.5]}, "notes_on_the_results": {"doubts": ["The layer is crowded, in that its weakest molecule gains 0.3 eV less than a lone one in r²SCAN+rVV10. Any one molecule's loss can relieve that, so a fast loss may only thin the layer."]}}}}, "precursor_on_a_full_layer": {"TiN(100)": {"cell": "1.78 nm², with 230 atoms in the slab and its layer, 2×2 k-points and a cutoff of 540 eV", "not_searched": ["The clean face's reaction Mo(MeCp)(CO)₂(NO) → Mo(MeCp)(CO)₂* + NO* wasn't searched here.", "The clean face's reaction Mo(MeCp)(CO)₂(NO) → Mo(MeCp)(CO)(NO)* + CO* wasn't searched here."], "whole_molecule": {"held_by": "no bond or hydrogen bond, going by distances", "shortest_distances_Å": {"its H to an inhibitor's H": 2.34}, "height_of_its_Mo_above_the_undisturbed_layer's_highest_heavy_atom_Å": 3.4, "bader_charge_of_the_bound_molecule_e": -0.03, "binding_energy_eV": {"r²SCAN+rVV10": -0.51, "rev-vdW-DF2": -0.4, "optB88-vdW": -0.61, "spread": "0.21 eV (41%)"}, "vibrations": "estimated", "desorption": {"log10_rate_constant_per_second": {"r²SCAN+rVV10": ["at once", "at once", "at once"], "rev-vdW-DF2": ["at once", "at once", "at once"], "optB88-vdW": [12.0, "at once", "at once"]}}}, "fastest_reaction_by_r²SCAN+rVV10_at_250_C": {"equation": "[C₂H₃O₂]* + Mo(MeCp)(CO)₂(NO) → [C₂H₃O₂]Mo(MeCp)(CO)(NO)* + CO, where the inhibitor's group is in square brackets", "doubts": ["Its way in between the inhibitors wasn't followed all the way from the gas, and may have a higher point.", "Some of these results are doubtful; see the notes after them."], "sort": "an attack at a lone pair of the inhibitor's O", "lengths_at_its_top_Å": {"Mo–C, parting": 2.58, "Mo–O, forming": 2.17}, "reaction_energy_with_the_by_product_in_the_gas_eV": {"r²SCAN+rVV10": 1.63, "rev-vdW-DF2": 1.84, "optB88-vdW": 1.54, "spread": "0.30 eV (18%)"}, "desorption_barrier_of_the_by_product_eV": {"r²SCAN+rVV10": 0.18, "rev-vdW-DF2": 0.15, "optB88-vdW": 0.2, "spread": "0.05 eV (28%)"}, "vibrations": "estimated", "log10_prefactor_per_second_at_250_C": 11.3, "notes_on_the_results": {"doubts": ["Its saddle wasn't followed down to the reactants and the products.", "Other bonds changed too, or an inhibitor was pushed up, and the energies include that."]}}}, "SiO₂": {"note": "These take the layer as given, though r²SCAN+rVV10 doesn't show it to stay at 150 or 250 or 350 °C.", "cell": "1.45 nm², with 126 atoms in the slab and its layer, 1×1 k-points and a cutoff of 540 eV", "doubts": ["Some of these results are doubtful; see the notes after them."], "whole_molecule": {"held_by": "no bond or hydrogen bond, going by distances", "shortest_distances_Å": {"its H to an inhibitor's O": 2.5}, "height_of_its_Mo_above_the_undisturbed_layer's_highest_heavy_atom_Å": 0.1, "bader_charge_of_the_bound_molecule_e": 0.0, "binding_energy_eV": {"r²SCAN+rVV10": -0.73, "rev-vdW-DF2": -0.63, "optB88-vdW": -0.96, "HSE06-D3(BJ)": -0.76, "ωB97M-V": -0.8, "spread": "0.33 eV (45%)"}, "vibrations": "estimated", "desorption": {"log10_prefactor_per_second_at_250_C": 17.9, "log10_rate_constant_per_second": {"r²SCAN+rVV10": [10.5, 11.9, 12.9], "rev-vdW-DF2": [11.8, 13.0, "at once"], "optB88-vdW": [7.7, 9.7, 11.0], "HSE06-D3(BJ)": [10.1, 11.6, 12.6], "ωB97M-V": [9.7, 11.3, 12.3], "spread": [4.1, 3.3, null]}}}, "other_reactions": [{"equation": "O–H* + Mo(MeCp)(CO)₂(NO) → O–Mo(CO)₂(NO)* + MeCpH", "r²SCAN+rVV10": {"reaction_energy_with_the_by_product_in_the_gas_eV": 0.95}}, {"equation": "Mo(MeCp)(CO)₂(NO) → Mo(MeCp)(CO)(NO)* + CO", "doubts": ["Some of these results are doubtful; see the notes after them."], "r²SCAN+rVV10": {"reaction_energy_with_the_by_product_in_the_gas_eV": 1.29}, "notes_on_the_results": {"doubts": ["Its saddle wasn't followed down to the reactants and the products."]}}], "notes_on_the_results": {"doubts": ["D3's coefficients for Mo switch near these structures, by a step of about 0.09 eV for each such atom, so HSE06-D3(BJ)'s values are less sure."]}}}, "precursor_on_a_layer_with_one_molecule_missing": {"TiN(100)": {"cell": "1.78 nm², with 223 atoms in the slab and its layer, 2×2 k-points and a cutoff of 540 eV", "not_searched": ["No further reaction was searched, since in the learned potential the precursor reacts freely with the face itself."], "whole_molecule": {"held_by": "bonding of its O to the face's Ti", "shortest_distances_Å": {"its O to the face's Ti": 2.18}, "height_of_its_Mo_above_the_undisturbed_layer's_highest_heavy_atom_Å": 0.3, "bader_charge_of_the_bound_molecule_e": -0.1, "binding_energy_eV": {"r²SCAN+rVV10": -1.29, "rev-vdW-DF2": -0.97, "optB88-vdW": -1.36, "spread": "0.39 eV (30%)"}, "vibrations": "estimated", "desorption": {"log10_prefactor_per_second_at_250_C": 18.9, "log10_rate_constant_per_second": {"r²SCAN+rVV10": [4.2, 7.0, 8.9], "rev-vdW-DF2": [8.1, 10.2, 11.6], "optB88-vdW": [3.4, 6.4, 8.4], "spread": [4.7, 3.8, 3.2]}}}, "fastest_reaction_by_r²SCAN+rVV10_at_250_C": {"equation": "Mo(MeCp)(CO)₂(NO) → O* + C₈H₇MoNO₂*", "sort": "scission of its N–O bond", "lengths_at_its_top_Å": {"N–O, parting": 1.68}, "reaction_energy_eV": {"r²SCAN+rVV10": -2.66, "rev-vdW-DF2": -1.95, "optB88-vdW": -2.56, "spread": "0.71 eV (27%)"}, "vibrations": "estimated", "log10_prefactor_per_second_at_250_C": 11.8}}, "SiO₂": {"note": "These take the layer as given, though r²SCAN+rVV10 doesn't show it to stay at 150 or 250 or 350 °C.", "cell": "1.45 nm², with 121 atoms in the slab and its layer, 1×1 k-points and a cutoff of 540 eV", "whole_molecule": {"held_by": "no bond or hydrogen bond, going by distances", "shortest_distances_Å": {"its O to an inhibitor's C": 2.76}, "height_of_its_Mo_above_the_undisturbed_layer's_highest_heavy_atom_Å": -0.1, "bader_charge_of_the_bound_molecule_e": 0.01, "binding_energy_eV": {"r²SCAN+rVV10": -0.78, "rev-vdW-DF2": -0.63, "optB88-vdW": -0.95, "HSE06-D3(BJ)": -0.78, "ωB97M-V": -0.86, "spread": "0.32 eV (41%)"}, "vibrations": "estimated", "desorption": {"log10_prefactor_per_second_at_250_C": 17.9, "log10_rate_constant_per_second": {"r²SCAN+rVV10": [10.0, 11.5, 12.5], "rev-vdW-DF2": [11.8, 13.0, "at once"], "optB88-vdW": [8.0, 9.9, 11.1], "HSE06-D3(BJ)": [10.0, 11.5, 12.5], "ωB97M-V": [8.9, 10.7, 11.8], "spread": [3.8, 3.1, null]}}}, "other_reactions": [{"equation": "O–H* + Mo(MeCp)(CO)₂(NO) → O–Mo(CO)₂(NO)* + MeCpH", "doubts": ["Some of these results are doubtful; see the notes after them."], "r²SCAN+rVV10": {"reaction_energy_with_the_by_product_in_the_gas_eV": 0.12}, "notes_on_the_results": {"doubts": ["Its saddle wasn't followed down to the reactants and the products."]}}, {"equation": "Mo(MeCp)(CO)₂(NO) → Mo(MeCp)(CO)(NO)* + CO", "doubts": ["Some of these results are doubtful; see the notes after them."], "r²SCAN+rVV10": {"reaction_energy_with_the_by_product_in_the_gas_eV": 1.11}, "notes_on_the_results": {"doubts": ["Its saddle wasn't followed down to the reactants and the products."]}}]}}, "comparison": {"about": "These are calculated steps on ideal slabs, and no forecast of whether or where a film grows, even where the methods agree. A rule that we built on such steps called 22 of 50 published cases of selective deposition rightly (44%), where always saying “no selectivity” gets 25. What follows comes from the same states as the rates above. The precursor's uptake is how often an empty site gains it for at least a second. Where the bound molecule stays that long, every collision is assumed to count, less any that a calculated saddle before that state turns back. Otherwise it's the collisions times the chance of its likeliest reaction that leaves its central atom there. It has a range where a product can fall back or carry that atom off, or where the whole molecule, if it ignored its neighbours, would fill most sites but leaves within a second, as the further step that uses that state up takes a second or no time. Where r²SCAN+rVV10 has a by-product leave within that second, its calculated exit is the further step, and gives no range. By our own criterion the inhibitor stays where a lone molecule takes the layer's form within 100 s at 100 Pa, and then can't return to the gas within a second. A form that loses an H to a metal, or an acidic one to a bare metallic nitride's N or a metal's adsorbed O (whose hop to the metal is assumed), stays instead unless it's over 0.2 eV uphill in free energy, with that H adsorbed or gone as H₂ at 0.1 Pa, and always where we lack the H's energy. The layer is then taken to be complete, unless heat removes one of its molecules, or takes one over the top of a scission on a metal (other than a β hydrogen's), within a second, which may only thin it, and the precursor then has no rate. Nor has it where a form that wouldn't last crosses such a top, or loses one of two fragments other than H, sooner than it returns to the gas. Otherwise, where no form stays the surface is taken to be clean, though a few molecules may still break there, and where only another form does, whose layer wasn't calculated, the precursor has no rate. A layer is full by our own cut-off on what a further molecule gains, and a missing molecule's site is as it was before the inhibitor came. Further bonds, cross-links and reactions of a molecule's leftover ligands are left out, and only a few sorts of loss were searched. A form that has given off a by-product is assumed not to return, though on a hydroxylated oxide it might, by taking a neighbouring OH's proton.", "the_inhibitor's_fate": {"TiN(100)": {"note": "These leave out a possible way of decomposing, which wasn't searched.", "r²SCAN+rVV10": ["stays", "stays", "stays"], "rev-vdW-DF2": ["stays", "stays", "stays"], "optB88-vdW": ["stays", "stays", "stays"]}, "SiO₂": {"r²SCAN+rVV10": ["is thinned by heat", "is thinned by heat", "is thinned by heat"], "rev-vdW-DF2": ["is thinned by heat", "is thinned by heat", "is thinned by heat"], "optB88-vdW": ["is thinned by heat", "is thinned by heat", "is thinned by heat"], "HSE06-D3(BJ)": ["stays", "is thinned by heat", "is thinned by heat"], "ωB97M-V": ["is thinned by heat", "is thinned by heat", "is thinned by heat"]}}, "log10_of_the_precursor's_uptake_on_TiN(100)_over_that_on_SiO₂": {"without the inhibitor": {"r²SCAN+rVV10": [13.4, 11.8, 10.7], "rev-vdW-DF2": [15.3, 13.4, 12.0], "optB88-vdW": ["0.0 to 11.1", 9.9, 9.1], "spread": [15.3, 3.5, 2.9]}}, "at_250_C": {"the inhibitor": "By r²SCAN+rVV10, on TiN(100) the inhibitor stays, and on SiO₂ it is thinned by heat. On TiN(100) the layer's form lasts only if the H that it loses is carried off. On TiN(100) the layer may decompose far sooner than calculated, by a scission that wasn't searched. On SiO₂ heat removes a better-held molecule of the layer in about 10^-3 s (C₂H₃O₂* + H* → AcOH, +1.6 eV), but that uses up the acidic H, and so only thins it. What that leaves can differ from the calculated gap.", "without the inhibitor": "By r²SCAN+rVV10, on TiN(100) the precursor binds by 3.0 eV and stays, and is assumed to be taken up at every collision, which is an upper limit, as any barrier on its way in is left out. On SiO₂ the precursor is taken up by reacting (O–H* + Mo(MeCp)(CO)₂(NO) → O–Mo(CO)₂(NO)* + MeCpH), at about 10^-8 s⁻¹. Its calculated uptake is at least tenfold faster on TiN(100) by all 3 methods."}}}